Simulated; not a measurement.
{"formula": "SrCmAtO6", "space_group": "P-31c", "property": "magnetic ordering temperature, exchange couplings and magnons", "method": {"name": "r²SCAN fit to collinear orders' energies, with a classical Monte Carlo", "program": "The DFT code and UppASD 6.0.2", "known_error": "Our tests had too few crystals with such spins to give its error."}, "notes": ["These values belong to the calculated collinear order, which may well not be the real one, and another order would have others.", "The couplings are from the energies of collinear orders, with the relaxed crystal held. 10 runs were made, in cells of up to 36 atoms. The k-meshes have 40 to 75 points.", "The Curie–Weiss temperature is much rougher than an ordering temperature, and can have the wrong sign where couplings compete.", "With the same couplings, quantum spins S would have mean-field and Curie–Weiss temperatures (S + 1)/S times as large as these classical ones.", "The remaining notes are on the crystal's structure and ground state.", "Nearly all the compounds of At and Cm from which the hull is built are copies of like elements' compounds, so a missing competing phase is likelier than usual.", "Spin–orbit coupling, left out unless a result names it, is strong in At. In our r²SCAN tests it raised four astatides' formation energies by 0.2 eV per At atom, lowered KAtF₄'s by as much, and narrowed the astatides' gaps by up to 0.9 eV.", "A partly filled 5f shell has several states in r²SCAN, and a calculation can end in one that is up to 0.1 eV per atom above the lowest, with another gap and another ranking of the magnetic orders.", "The ground state's moments on curium are the spins alone, without the orbital moments that spin–orbit coupling brings. The real moments on curium, and their order, may be quite different, or they may vanish.", "r²SCAN puts the filled 5f levels of curium too high and the empty ones too low, so the real gap may be much wider than r²SCAN's, as it was by 1.5 to 2 eV in our tests of three dioxides.", "The ground state's band edges weren't searched for again with spin–orbit coupling, so its gap with that may be too wide. The ground state's two gaps alone don't show whether spin–orbit coupling has inverted the bands.", "With spin–orbit coupling a gap in r²SCAN is usually too narrow, unless the bands are inverted, so it needn't be nearer the real one than the gap without.", "r²SCAN can choose the wrong magnetic order, or give one to a crystal that really has none."], "caution": "Some of these results are doubtful; see the notes after them.", "structure": {"cell": {"a": 5.866, "c": 10}, "sites": [["Sr", "2b", 0, 0, 0], ["Cm", "2c", "1/3", "2/3", 0.25], ["At", "2d", "2/3", "1/3", 0.25], ["O", "12i", 0.0424, 0.3883, 0.6387]], "relaxed_in": "r²SCAN", "starting_structure": "a guess, made by putting other elements into another crystal's structure, with its cell estimated from like compounds, by learned potentials and a fit to DFT's volumes"}, "values": {"neel_temperature_K": null}, "ground_state": {"method": "r²SCAN", "program": "dft", "energy_above_hull_meV_per_atom": 115, "magnetic_order": "antiferromagnetic"}, "notes_on_the_results": {"notes": ["Because of the f moments of Cm, none of the figures below is given as a value.", "They are fitted to E = −Σ J e·e over pairs of unit vectors, so a positive J favours parallel spins. There are 3 couplings, out to 8.4 Å, which take in those of longer bonds. The fit misses the energies by 0.01 meV per spin, where those energies span 16 meV per spin. The spins are Cm 7.0 μB, by the orders' net moments. Spin–orbit coupling is left out, and the functional describes the f moments of Cm badly, so what follows may be far from the truth.", "The chief couplings in meV, each with the first atom's number of such neighbours and how their spins lie: Cm–Cm −3.96 (6 at 5.87 Å, 67% opposed), −0.09 (6 at 6.04 Å, 33% opposed), −0.06 (6 at 8.42 Å, opposed).", "All of one atom's couplings add up to: Cm +8.07 meV. In such a sum each counts as positive where it favours this order. In the model, parallel spins lie 16 meV per spin above this order, with the structure held.", "Cooled in UppASD, the model ends in a spiral or canted state, 1.9 meV per spin below this order. That gain is 32.0% of the cooled state's energy. In that state the Cm–Cm pairs at 5.87 Å that are parallel in this order have a mean cosine of −0.50, and the Cm–Cm pairs at 5.87 Å that are opposed in this order have a mean cosine of −0.50.", "In a classical Monte Carlo (UppASD) the cooled state orders at 13 K, against 46 K in mean field. That state isn't the collinear order that was calculated. In two directions or three the order has next to no stiffness against a slow twist, since its couplings are weak there, or cancel. The Monte Carlo's figure then rests on what little holds the order together, and on the shape of the sample that was simulated, so it isn't given as a value. Whether and where the real crystal orders would also depend on quantum fluctuations and on the anisotropy, which is left out. The Curie–Weiss temperature is −95 K for these classical spins."]}, "run_times": {"this_property": ["r²SCAN single point, 8 runs (36 atoms, spin-polarised): from 22 s (48 k-points) to 3.7 min (45 k-points) on 16 vCPUs, summing to 13 min.", "r²SCAN single point, 2 runs (18 atoms, 75 k-points, spin-polarised): 84 s to 2.3 min each on 4 vCPUs (Intel Xeon).", "UppASD, classical Heisenberg Monte Carlo temperature scan with the model's ground state (4 spins and 36 couplings per cell, supercells of some thousands of spins): 1.8 min on 16 vCPUs (AMD EPYC).", "Together these used 4.3 vCPU-hours."]}}